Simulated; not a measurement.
{"formula": "La6Zn2In", "space_group": "Immm", "property": "orbital make-up of the electronic states", "method": {"name": "r²SCAN, with Löwdin's projections of the states", "program": "our DFT code", "known_error": "In our tests on 61 crystals, our DFT code and VASP agreed within 0.05 eV on a centre and 1 point on a share nine times in ten, but another choice of orbitals often changes a share by 10 to 60% of itself, and typically moves a centre by 0.1 eV, or by 0.3 for an early metal's d and 0.7 for a metal's p."}, "notes": ["Our DFT code projects the states on free atoms' orbitals, made orthogonal by Löwdin's method, and our own script averages over energy, so counts and shares are approximate.", "A shell's centre is the mean energy of the middle 80% of its filled states, over all its element's atoms, and its marks are the means around their 10% and 90% points. Its count includes its share of the bonds, so a formally empty shell has one too.", "In our tests against measurement (in arXiv:1505.05245 and arXiv:2007.11150), r²SCAN put the d states of Zn and Cd 1.6 to 3.2 eV too high.", "Energies are from the Fermi level, and states are counted down to −12 eV, or −17 for La 5d, Zn 3d, In 5s and In 5p. A shell may have gaps between its marks, so its centre is a mean and needn't be a level. Weight in a distant band can pull a mark far out, and the centre too.", "Densities of states are of both spins, and are converged to about 5%, except beside narrow peaks and in dips. Those at the Fermi level are averaged over about 0.1 eV, so beside a steep edge they take in its tail.", "The rest of the states lies in shells that aren't named, such as most elements' outer s, or in no orbital, as between the atoms. Most metals' empty p shells aren't projected on, so their neighbours' counts and shares take in part of that weight.", "The d shell of La is wide enough to take in part of the neighbours' states, so its weight in the filled states and at the Fermi level can be too high.", "The f shell of La is empty in the free atom, so its count is mixed in from other states, and its weight in the filled states and at the Fermi level depends much on the projection.", "These states are calculated without spin–orbit coupling, which would split In 5p."], "structure": {"cell": {"a": 10.278, "b": 10.225, "c": 10.875}, "sites": [["La", "8l", 0, 0.2179, 0.1861], ["La", "8m", 0.2945, 0, 0.2399], ["La", "8n", 0.3115, 0.2743, 0], ["Zn", "4e", 0.1288, 0, 0], ["Zn", "4i", 0, 0, 0.3812], ["In", "2b", 0, 0.5, 0.5], ["In", "2d", 0.5, 0, 0.5]], "relaxed_in": "r²SCAN", "starting_structure": "a calculated one from the Alexandria database"}, "values": {"filled_shells": {"La 5d": {"electrons_per_atom": 2.3, "centre_eV": -1.1, "lower_mark_eV": -3.5, "upper_mark_eV": -0.2}, "La 4f": {"electrons_per_atom": 0.1, "centre_eV": -0.72, "lower_mark_eV": -2.8, "upper_mark_eV": -0.1}, "Zn 3d": {"electrons_per_atom": 9.9, "centre_eV": -7.16, "lower_mark_eV": -7.4, "upper_mark_eV": -7.0}, "In 5s": {"electrons_per_atom": 1.2, "centre_eV": -5.34, "lower_mark_eV": -5.7, "upper_mark_eV": -4.0}, "In 5p": {"electrons_per_atom": 2.2, "centre_eV": -1.33, "lower_mark_eV": -2.2, "upper_mark_eV": -0.4}}, "states_at_the_fermi_level_per_eV_per_atom": 1.15, "mean_states_per_eV_per_atom_in_ranges_from_the_fermi_level": {"−1.5 to 0 eV": 1.03, "−0.3 to 0 eV": 1.25, "0 to 0.3 eV": 1.44, "0 to 1.5 eV": 1.45}, "shares_at_the_fermi_level_percent": {"La 5d": 72, "La 4f": 7, "In 5p": 6, "the rest": 15}, "states_at_the_fermi_level_per_eV_per_atom_of_its_element": {"La 5d": 1.24, "La 4f": 0.12, "Zn 3d": 0.017, "In 5s": 0.033, "In 5p": 0.58}}, "ground_state": {"method": "r²SCAN", "program": "our DFT code", "energy_above_hull_meV_per_atom": 59, "magnetic_order": "none"}, "notes_on_the_results": {"notes": ["Within 1.5 eV of the Fermi level the density of states, per eV and atom and averaged over about 0.1 eV, is highest (2.14) at the upper end of that range. Within 1.5 eV of the Fermi level it is lowest (0.73) at the lower end of that range."]}, "run_times": {"this_property": ["Our DFT code, r²SCAN single point with density of states (18 atoms, 5×5×5 k-mesh, 9×9×9 k-mesh for the density of states): 1.8 min on 16 vCPUs (Intel Xeon)."]}}